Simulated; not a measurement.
{"reaction": "TeH(NEtMe) → Te + HNEtMe", "what": "Reductive elimination of H–NEtMe from (ethylmethylamido)hydridotellurium, in the gas", "ligands": {"NEtMe": "ethylmethylamido"}, "about": "Each species is calculated as one uncharged molecule in vacuum, in its lowest form found, whatever its form in a real solid, liquid or vapour. Molecules are chosen to fill series, and some have never been made.", "series": ["Reductive elimination of H–NEtMe from MH(NEtMe), in the gas", "Reductive elimination of H–X from TeHX, in the gas"], "method": {"program": "The DFT code, in Gaussian basis sets, with all electrons and scalar relativity (X2C).", "structures": "Shapes, conformers and spins were searched with the learned potential OrbMol-v2. The lowest few of each spin were then relaxed in PBE0-D3(BJ), which also gave the harmonic vibrations. That used x2c-TZVPPall on C and H, and the energies' basis on other atoms.", "energies": "Single points on those structures, each with a search for lower electronic states, in x2c-TZVPPall (quadruple zeta from K on) with added diffuse functions, and with no counterpoise correction. Open shells are unrestricted, and so is a singlet where that lowers it. Each species has the spin that is lowest in ωB97M-V, which is the main method. ωB97M(2) is a double hybrid.", "CCSD(T)": "On restricted Hartree–Fock orbitals, in x2c-TZVPPall, plus MP2's change on going to x2c-QZVPPall with added diffuse functions. Hf to Hg instead have cc-pwCVTZ-PP and cc-pwCVQZ-PP, with core potentials. The valence is correlated, with any shells just under it, and the rest is frozen. It isn't extrapolated to a complete basis.", "thermal_terms": "An ideal gas at 1 bar, of rigid rotors with PBE0-D3(BJ)'s unscaled harmonic vibrations. The entropy of modes under about 100 cm⁻¹ is damped by Grimme's formula. Only one conformer counts, so entropies and free energies of floppy molecules are rough. All the methods share these terms, and the spin–orbit shift.", "charges_and_bond_orders": "Intrinsic charges and spin populations come from the DFT code's own form of intrinsic atomic orbitals, and bond orders are Wiberg–Mayer indices in similar orbitals.", "spin_orbit_coupling": "Only degenerate radicals' first-order lowering is counted, from their PBE0 orbitals, or for a free atom from the DFT code's built-in PBE atom."}, "check_against_measurements": "This reaction counts as unchecked, as the check had too few cases like it. On 16 measured enthalpies of reductive elimination (of H2, CH4, SiH4 or a halogen, mostly from groups 13 and 14), ωB97M-V is off by a mean of 11 kJ/mol (3.7%), and passes the marks that were set beforehand.", "check_of_the_search": "Of 139 random reactions that were searched again, with 2.5 times the effort and other random starts, 0 of 263 species and 2 of 32 saddles came out over 4 kJ/mol lower. The largest fall in a barrier was 41 kJ/mol (13%). The reaction enthalpies moved by a mean of 0.1 kJ/mol (0.04%). That leaves out 1 whose repeat hadn't ended.", "doubts": ["Te has a degenerate ground state, whose spin–orbit lowering (about 27 kJ/mol to first order) is treated only roughly, and may be missed in part or wholly. Every method shares that error."], "products_less_reactants": {"enthalpy_at_298_K_kJ_per_mol": {"ωB97M-V": 46.1, "PBE0-D3(BJ)": 57.0, "r²SCAN-D4": 53.9, "ωB97M(2)": 57.7, "CCSD(T)": 53.9}, "agreement": "The 5 values agree on its sign. They span 12 kJ/mol, or 25% of ωB97M-V's.", "its_parts_kJ_per_mol": {"ωB97M-V electronic energy": 60.0, "spin–orbit shift": -26.6, "PBE0-D3(BJ) zero-point energy": 11.2, "heating to 298 K": 1.5}, "PBE0-D3(BJ)_entropy_at_298_K_J_per_mol_K": 125, "ωB97M-V_Gibbs_energy_at_1_bar_kJ_per_mol": {"298 K": 9, "500 K": -17, "700 K": -41}, "D3(BJ)_dispersion's_part_of_PBE0's_value_kJ_per_mol": 12.5}, "barrier": {"path": "One step, in the reactant's spin, in which a hydrogen moves from the centre to the ligand, which leaves. No other mechanism was searched, and one may be faster. No saddle in the product's spin was searched, nor the crossing to it, so the real rate may be higher or lower by powers of ten.", "search": "It's the lowest found in 24 tries with the learned potential OrbMol-v2, refined in PBE0-D3(BJ). Only the potential's own saddle, which lies close by, was followed downhill to both sides.", "check_against_measurements": "This reaction counts as unchecked, as the check had too few cases like it. A check on 9 measured activation energies (of β-hydride elimination from alkyls of B, Al and Ga, and of the decay of SiH4, Si2H6 and GeH4) missed its marks, as only 5 gave a saddle in PBE0. With ωB97M-V added for such saddles, 9 of the same cases give one, and ωB97M-V is off by a mean of 10 kJ/mol (6.3%), and most on Si2H6, whose saddle lies under its products. Its changes between like molecules are 83% off, and too few are clear for a verdict.", "notes": ["The saddle is a singlet, and leads to products of that spin or to their complex. Reaching the triplet product needs a change of spin, and a saddle in that spin may lie lower."], "from_the_separate_reactants_to_the_saddle_without_tunnelling": {"enthalpy_at_298_K_kJ_per_mol": {"ωB97M-V": 138.7, "PBE0-D3(BJ)": 127.7, "r²SCAN-D4": 120.6, "ωB97M(2)": 133.7, "CCSD(T)": 129.2}, "agreement": "The 5 values agree on its sign. They span 18 kJ/mol, or 13% of ωB97M-V's.", "its_parts_kJ_per_mol": {"ωB97M-V electronic energy": 145.3, "spin–orbit shift": -1.7, "PBE0-D3(BJ) zero-point energy": -3.8, "heating to 298 K": -1.0}, "PBE0-D3(BJ)_entropy_at_298_K_J_per_mol_K": -6, "ωB97M-V_Gibbs_energy_at_1_bar_kJ_per_mol": {"298 K": 141, "500 K": 142, "700 K": 144}, "D3(BJ)_dispersion's_part_of_PBE0's_value_kJ_per_mol": -0.8}, "saddle_in_PBE0-D3(BJ)": {"imaginary_wavenumber_cm⁻¹": 1430, "breaking": [{"bond": "Te–H", "length_Å": 1.739, "order": 0.71}, {"bond": "Te–N", "length_Å": 2.166, "order": 0.92}], "forming": [{"bond": "N–H", "length_Å": 1.539, "order": 0.24}], "moving_hydrogen's_intrinsic_charge_e": 0.16, "centre's_intrinsic_charge_e": -0.04, "atoms_Å": "Te 0.000 0.000 0.000; H 0.156 -1.659 -0.496; C -1.579 0.408 -3.131; C -1.194 -0.971 -2.634; N 0.056 -1.037 -1.901; C 1.255 -0.765 -2.656; H -1.647 1.109 -2.294; H -2.555 0.377 -3.617; H -0.858 0.799 -3.850; H -1.099 -1.665 -3.479; H -1.977 -1.363 -1.981; H 1.280 -1.424 -3.532; H 1.328 0.276 -2.995; H 2.129 -0.976 -2.039"}}, "rates": {"method": "Transition-state theory for this one path, with no tunnelling or recrossing. It's capped where the step or its reverse would outrun the collisions of hard spheres 5 Å across. No saddle in the product's spin was searched, nor the crossing to it, so the real rate may be higher or lower by powers of ten. It's the forward rate alone, in the high-pressure limit, so a small molecule at a reactor's pressure can be far slower, and a surface far faster. The rates aren't checked against measurements, and an error of 10 kJ/mol changes one 8-fold at 300 °C. The methods share their entropies, whose error can be tenfold too, and isn't in the spread.", "200 °C": {"log10_of_the_rate_per_s": {"ωB97M-V": -2.7, "PBE0-D3(BJ)": -1.4, "r²SCAN-D4": -0.6, "ωB97M(2)": -2.1, "CCSD(T)": -1.6}, "spread_across_methods_in_powers_of_ten": 2.0, "in_ωB97M-V": {"set_by": "the saddle", "ΔH_kJ_per_mol": 138, "log10_of_the_prefactor_of_exp(−ΔH/RT)_per_s": 12.6}}, "300 °C": {"log10_of_the_rate_per_s": {"ωB97M-V": 0.1, "PBE0-D3(BJ)": 1.1, "r²SCAN-D4": 1.7, "ωB97M(2)": 0.5, "CCSD(T)": 0.9}, "spread_across_methods_in_powers_of_ten": 1.7, "in_ωB97M-V": {"set_by": "the saddle", "ΔH_kJ_per_mol": 137, "log10_of_the_prefactor_of_exp(−ΔH/RT)_per_s": 12.6}}, "400 °C": {"log10_of_the_rate_per_s": {"ωB97M-V": 2.0, "PBE0-D3(BJ)": 2.9, "r²SCAN-D4": 3.4, "ωB97M(2)": 2.4, "CCSD(T)": 2.7}, "spread_across_methods_in_powers_of_ten": 1.4, "in_ωB97M-V": {"set_by": "the saddle", "ΔH_kJ_per_mol": 137, "log10_of_the_prefactor_of_exp(−ΔH/RT)_per_s": 12.6}}}, "species": [{"species": "TeH(NEtMe)", "name": "(ethylmethylamido)hydridotellurium", "formula": "C3H9NTe", "spin": "singlet", "starts_relaxed": {"by the learned potential": 32, "by DFT, until clearly higher": 2}, "in_PBE0-D3(BJ)": {"bonds_to_the_centre": [{"ligand": "H", "count": 1, "distances_Å": {"Te–H": 1.679}, "bond_order": 0.94, "relaxed_force_constant_N_per_m": 244, "ligand's_intrinsic_charge_e": -0.06}, {"ligand": "NEtMe", "count": 1, "distances_Å": {"Te–N": 2.022}, "bond_order": 0.92, "relaxed_force_constant_N_per_m": 245, "ligand's_intrinsic_charge_e": -0.25}], "angles_degrees": {"H–Te–N": [97]}, "centre's_charge_e": {"intrinsic": 0.31, "Bader": 0.66}, "dipole_moment_D": 1.01, "highest_filled_level_eV": -6.22, "orbital_gap_eV": 5.25, "zero_point_energy_kJ_per_mol": 306.5, "entropy_at_298_K_J_per_mol_K": 366, "strongest_harmonic_infrared_bands_[cm⁻¹,km/mol]": [[2041, 85], [2952, 51], [2966, 81], [3052, 60], [3132, 52]], "atoms_Å": "Te 0.000 0.000 0.000; H -0.039 -1.648 -0.320; C -2.254 1.120 -2.291; C -1.017 0.392 -2.764; N 0.150 0.613 -1.921; C 1.368 0.170 -2.571; H -2.588 0.750 -1.320; H -3.068 0.977 -3.004; H -2.057 2.190 -2.199; H -0.744 0.765 -3.758; H -1.231 -0.683 -2.886; H 1.376 -0.909 -2.791; H 1.480 0.706 -3.520; H 2.231 0.395 -1.945"}}, {"species": "Te", "name": "tellurium atom", "formula": "Te", "spin": "triplet", "⟨S²⟩_in_ωB97M-V": 2.003, "spins_tried": ["singlet", "triplet"], "electronic_energies_of_other_low_spins_over_this_one_kJ_per_mol": {"broken-symmetry singlet (a mixture of spins, with ⟨S²⟩ = 1.01 in ωB97M-V)": {"ωB97M-V": 29.7, "PBE0-D3(BJ)": 32.4, "r²SCAN-D4": 31.2, "ωB97M(2)": 35.5}}, "in_PBE0-D3(BJ)": {"centre's_intrinsic_spin_population": 2.0, "dipole_moment_D": 0.0, "highest_filled_level_eV": -6.29, "orbital_gap_eV": 2.26, "zero_point_energy_kJ_per_mol": 0.0, "entropy_at_298_K_J_per_mol_K": 183, "atoms_Å": "Te 0.000 0.000 0.000"}}, {"species": "HNEtMe", "name": "ethylmethylamine", "formula": "C3H9N", "smiles": "CCNC", "spin": "singlet"}], "run_times": ["search over shapes, conformers and spins, with the learned potential OrbMol-v2, 2 runs (13 to 14 atoms): 16 to 50 s each on 4 vCPUs (AMD EPYC).", "PBE0-D3(BJ) relaxations and vibrations, in the DFT code, 3 runs (1 to 14 atoms): 25 to 151 s each on 4 vCPUs (AMD EPYC).", "single points in four functionals, with PBE0's charges and bond orders, in the DFT code, 5 runs (1 to 14 atoms): 12 to 191 s each on 4 vCPUs (AMD EPYC).", "PBE0 single points without and with spin–orbit coupling, in the DFT code, 4 runs (1 to 14 atoms): 6 to 14 s each on 4 vCPUs (AMD EPYC).", "CCSD(T) in a triple-zeta basis, and MP2 in a quadruple-zeta one, in the DFT code, 2 runs (14 atoms): 67 to 74 s each on 16 vCPUs (AMD EPYC).", "CCSD(T) in a triple-zeta basis, and MP2 in a quadruple-zeta one, in the DFT code (1 atoms): 10 s on 4 vCPUs (AMD EPYC).", "CCSD(T) in a triple-zeta basis, and MP2 in a quadruple-zeta one, in the DFT code (13 atoms): 26 s on 8 vCPUs (AMD EPYC).", "search for the saddle point, with the learned potential OrbMol-v2 (14 atoms): 200 s on 4 vCPUs (AMD EPYC).", "PBE0-D3(BJ) saddle search and vibrations, in the DFT code (14 atoms): 118 s on 4 vCPUs (AMD EPYC)."]}